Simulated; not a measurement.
{"fragment": "CH2", "formula": "CH2", "covered_by": "tmm*, 3 in the cell, or 2.9 a nm²", "abbreviations": {"tmm": "trimethylenemethane, C4H6"}, "face": "Ru(0001)", "about": "Part of a network of reactions for the thermal atomic layer deposition of Ru on itself. The slab was cut from the crystal at rev-vdW-DF2's lattice (a = 2.711, c = 4.276 Å), and is 6.4 Å thick, with its lowest 50% of atoms held. In rev-vdW-DF2's tests of this slab with Cl, CO and an adatom, a finer k-mesh than the energies' moved an energy of adsorption by up to 0.01 eV (0.5%), a wider cell (where the site was the same) by 0.01 eV (0.6%), and more held layers by 0.07 eV (3.3%), where the percentages are of those energies' mean size.", "method": "Plane-wave PAW DFT in our DFT code. rev-vdW-DF2 made the structures and vibrations, from starts that learned potentials proposed, and r²SCAN+rVV10, optB88-vdW and RPBE are single points on those structures. optB88-vdW is close kin to rev-vdW-DF2, so their agreement shows little. RPBE has no dispersion, so it binds large fragments too weakly, to the slab and to each other. A star marks what is adsorbed. Energies are electronic, with no zero-point energy unless they say so. PET-MAD ran with D3 dispersion. The slab is Ru64, with its lowest 32 atoms held, in a cell of 1.02 nm² by 22.5 Å, with a dipole correction. Its k-mesh is 2×2 shifted for structures and 3×3 shifted for energies, which are extrapolated from a Gaussian smearing of 0.2 eV. Each energy had a search for lower electronic states. rev-vdW-DF2's also tested for a magnet, and the other methods have spin only where it found one. In a bond or a structure the slab's atoms are marked (s) and the layer's (l), and z is from the slab's highest atom under the layer alone. Atoms count as bonded within 1.22 times the sum of their covalent radii plus 0.1 Å, and hollows of different stacking aren't told apart. Wavenumbers are with the slab held still, so by the reduced mass the stretch of a bond to one of its atoms is too low, by up to about half where that atom is much the lighter. The layer is held still too, so the stretch of a heavy atom's bond to one of its light atoms can be several times too low. The layer's copies are spectators, and whatever the equation names is added to them. Every structure has that same count, which stay whole on the slab but are arranged anew, and its energy is taken against the layer alone, as its own search arranged it, which needn't be the lowest way. What is added can squeeze the spectators into the rest of a small cell, which can cost more than on a wide face at this coverage. Only a metal atom that is added, bare or in a complex, may bond to spectators, and not if one of its ligands is their like. Any other bond to one counts as another species, and so as another step. Whether such a layer would form, or last at a process's temperature, isn't tested here.", "the_layer_alone_in_rev-vdW-DF2": {"copies_by_their_bonds": {"C to 1 Ru (×3)": 2, "C to 1 Ru (×4)": 1}}, "known_errors": ["Against 9 binding energies of H, O and small molecules on Ru, Rh and Ir, derived from measurements, the mean absolute error was 0.33 eV (29% of the mean size) in rev-vdW-DF2, 0.49 (43%) in r²SCAN+rVV10, 0.33 (29%) in optB88-vdW and 0.29 (25%) in RPBE. In rev-vdW-DF2, all of them were too strong. RPBE's error is mostly that of NH₃ and two alkanes, which it binds too weakly or not at all. In rev-vdW-DF2, 7 differences between them of over 0.2 eV (0.61 on average) were 25% off, and 100% had the right sign. So rev-vdW-DF2 missed our pass mark (0.2 eV and 25%, with differences under 50% off and 85% right in sign). Trends between faces are barely tested. No measured case had a halogen, a precursor or a large ligand, or was on Mo or a compound.", "That check is of clean faces. Among spectators only two values were checked, water's binding among O on Ru and CO's barrier to burning among O on Rh (with 0.44 of a layer, against the measured 0.5), and the mean absolute error was 0.18 eV (20% of the mean size) in rev-vdW-DF2, 0.33 (37%) in r²SCAN+rVV10, 0.18 (21%) in optB88-vdW and 0.27 (30%) in RPBE. These are too few for a pass.", "A lower arrangement may exist. A fragment that is no step's reactant has seldom had such a start.", "Of 161 random states and tops on covered faces, a search twice as long from another seed found one lower by over 0.1 eV for 29 (18%), by 1.12 eV at most, and only a higher one for 25. It found one for 1 of the 2 that had none.", "In 14 random cases with no spin in the narrower cells, VASP's r²SCAN+rVV10 gave the saddles' heights over their two ends within 0.008 eV of this program's on average (1.0% of their mean size), and 0.04 eV at worst."], "search": "The learned potential PET-MAD relaxed 72 starts, and then 32 changes to the lowest. Some were set aside, as a spectator broke up (20 starts); it bonded to a spectator (3 starts). Another learned potential relaxed the lowest again. DFT relaxed 3 of the proposed structures.", "reaction": "CH4(g) → CH2* + H2(g)", "its_energy_eV": {"covered": {"rev-vdW-DF2": 0.81, "r²SCAN+rVV10": 0.8, "optB88-vdW": 0.94, "RPBE": 1.64, "range": "0.84 eV, 80% of their mean size (0.14 eV without RPBE)", "signs": "agree"}, "clean": {"rev-vdW-DF2": 0.4, "r²SCAN+rVV10": 0.37, "optB88-vdW": 0.51, "RPBE": 0.94}}, "rise_from_the_clean_face_eV": {"rev-vdW-DF2": 0.4, "r²SCAN+rVV10": 0.43, "optB88-vdW": 0.44, "RPBE": 0.7, "range": "0.30 eV, 61% of their mean size (0.04 eV without RPBE)", "signs": "agree"}, "in_rev-vdW-DF2": {"bonded": "C to 3 Ru; H to 1 Ru", "bonded_on_the_clean_face": "C to 3 Ru; H to 1 Ru", "bonds_to_the_slab_Å": {"C1–Ru(s)": [2.02, 2.07, 2.19], "H2–Ru(s)": [1.81]}, "own_bonds_Å": {"C1–H2": 1.2, "C1–H3": 1.11}, "bader_charge_e": -0.46, "bader_charges_e": {"C1": -0.46, "H2": -0.04, "H3": 0.03}, "work_function_eV": {"the_layer_alone": 4.04, "with_it": 4.03}, "wavenumbers_cm-1": "328 452 542 573 718 803 1571 1988 2884", "to_the_nearest_spectators_Å": ["H2–H(l) 1.92", "H2–H(l) 2.04", "C1–C(l) 2.86"], "structure_Å": "C1 0.00 0.00 1.36; H2 -1.02 -0.55 1.66; H3 0.38 0.12 2.40; Ru(s) -1.45 -0.76 -0.09; Ru(s) 1.25 -0.75 -0.04; Ru(s) -0.15 1.64 0.11; H(l) -2.24 0.63 2.56; H(l) -0.22 -2.19 2.58; C(l) -0.25 2.78 1.95"}, "run_times": ["a search for a fragment's layers with the learned potential PET-MAD (124 atoms): 1,843 s on 16 vCPUs (AMD EPYC).", "anneals by molecular dynamics, and relaxations with a learned potential, and not DFT (94 atoms): 102 s on one shared H100.", "relaxations with a learned potential, and not DFT, 2 runs (94 to 97 atoms): 1 to 2 s each on one shared H100.", "rev-vdW-DF2 relaxation of a slab in our DFT code, 7 runs (94 to 97 atoms): 83 to 155 s each on 16 vCPUs (AMD EPYC, Intel Xeon).", "rev-vdW-DF2 single point on a slab in our DFT code, with a search for lower electronic states, 4 runs (94 to 97 atoms): 39 to 356 s each on 16 vCPUs (AMD EPYC, Intel Xeon).", "a search for a fragment's poses with the learned potential PET-MAD (67 atoms): 78 s on 16 vCPUs (AMD EPYC).", "a search for a fragment's poses among spectators with the learned potential PET-MAD (97 atoms): 356 s on 16 vCPUs (AMD EPYC).", "r²SCAN+rVV10 single point on a slab in our DFT code, with a search for lower electronic states, 2 runs (94 to 97 atoms): 207 to 462 s each on 16 vCPUs (Intel Xeon).", "optB88-vdW single point on a slab in our DFT code, with a search for lower electronic states, 2 runs (94 to 97 atoms): 66 to 72 s each on 16 vCPUs (AMD EPYC, Intel Xeon).", "RPBE single point on a slab in our DFT code, with a search for lower electronic states, 2 runs (94 to 97 atoms): 44 to 52 s each on 16 vCPUs (AMD EPYC, Intel Xeon).", "rev-vdW-DF2 force constants of an adsorbate by finite differences in our DFT code (97 atoms): 514 s on 16 vCPUs (Intel Xeon)."]}